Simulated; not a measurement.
{"formula": "AgBiW2O8", "space_group": "C2/m", "property": "refractive index and optical absorption", "method": {"name": "r²SCAN by independent particles, moved to HSE06's gap, without excitons, local fields, phonons or spin–orbit coupling", "program": "dft", "known_error": "In our tests on 54 crystals with direct gaps over 1.2 eV, it missed the refractive index measured below the gap by 3% on average, while Abbe numbers were about a quarter too high, and absorption near the edge was often only half the measured."}, "notes": ["If p, d or f levels of Bi and W form a band edge, spin–orbit coupling mixes them, which can brighten a weak or forbidden transition, though not one that parity forbids, and can shrink the spread between polarisations.", "The onsets share the error of HSE06's gap. In our tests on 25 oxides of early transition metals to which it gave 2 to 4 eV, HSE06 missed the measured gap, mostly an edge of absorption, by 0.4 eV on average, and was usually too wide.", "Coordinates of k are in the reciprocal axes of the conventional cell.", "The remaining notes are on the crystal's structure and ground state.", "r²SCAN puts Cu's and Ag's filled d levels too high, so such a compound's gap is typically 0.8 to 1.5 eV too narrow, and can close.", "With spin–orbit coupling a gap in r²SCAN is usually too narrow, so it needn't be nearer the real one than the gap without."], "caution": "Some of these results are doubtful; see the notes after them.", "structure": {"cell": {"a": 10.182, "b": 11.058, "c": 7.27, "beta": 128.22}, "sites": [["Ag", "4i", 0.1974, 0, 0.5128], ["Bi", "4g", 0, 0.2147, 0], ["W", "4h", 0, 0.3412, 0.5], ["W", "4i", 0.2837, 0, 0.0199], ["O", "4i", 0.0596, 0, 0.8401], ["O", "4i", 0.4798, 0, 0.66], ["O", "8j", 0.0547, 0.2437, 0.3631], ["O", "8j", 0.1733, 0.3752, 0.0956], ["O", "8j", 0.2231, 0.3789, 0.7644]], "relaxed_in": "r²SCAN", "starting_structure": "a calculated one from the Materials Project"}, "values": {"refractive_index_at_long_wavelengths": 2.26, "electronic_permittivity": 5.11, "refractive_index_at_589_nm": 2.34, "refractive_index_at_589_nm_by_polarisation": {"along b": 2.29, "at 25° from c": 2.31, "at 13° from a": 2.42}, "birefringence_at_long_wavelengths": 0.104, "birefringence_at_589_nm": 0.124, "abbe_number": 22, "onset_of_direct_absorption_at_1_per_μm_eV": 4.05, "onset_above_band_gap_eV": 0.14, "onset_of_direct_absorption_at_10_per_μm_eV": 4.5, "direct_absorption_at_589_nm_per_μm": 0, "efficiency_of_an_ideal_solar_cell_0.5_μm_thick_by_direct_absorption_percent": 0.0}, "ground_state": {"method": "r²SCAN", "program": "dft", "energy_above_hull_meV_per_atom": 0, "magnetic_order": "none"}, "notes_on_the_results": {"notes": ["Every transition is moved up by 1.06 eV, which makes the least direct gap 3.99 eV, as in HSE06. The band gap in HSE06 is 3.91 eV, and without phonons nothing is absorbed between the two.", "The transition across r²SCAN's least direct gap, at a point near k = (0.71, 0, −0.64), is weak: its Kane energy 2|p|²/m is 0.19 eV, as a mean over polarisations. The first transition at that point whose mean Kane energy is 1 eV or more lies 1.21 eV higher.", "Some polarisation reaches 1 per μm at 4.00 eV, and at 4.15 eV all of them do, a spread of 0.15 eV.", "Up to 11 eV, the mean ε₂, smoothed, has peaks of 6.7 at 5.6 eV and 6.9 at 6.8 eV.", "Spin–orbit coupling, which is left out, narrows the least direct gap by 0.49 eV, and may move the onsets by as much."]}, "run_times": {"this_property": ["HSE06 single point with band energies (24 atoms, 32 k-points, bands at 4 k-points): 99 s on 16 vCPUs (AMD EPYC).", "r²SCAN single point with independent-particle optics, 2 runs (24 atoms, 60 k-points): 39 s (1 k-point for the optics, 58 empty bands) and 12 min (90 empty bands) on 4 vCPUs (AMD EPYC).", "Together these used 78 vCPU-minutes."]}}